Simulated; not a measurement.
{"material": "amorphous SiO₂/largely crystalline HfO₂ with an oxide layer of 75% Gd and 25% B", "family": "dipole layers between amorphous silica and largely crystalline hafnia", "design": {"dopant": "B", "codopant": "Gd", "share": 75}, "added_cations_1e14_per_cm2": {"B": 1.81, "Gd": 5.44}, "method": "Learned potentials made this structure. NEP89 quenched the two films, and PET-MAD relaxed them, and then, with every mass set to 25 u, melted the middle of the stack at 5000 K, held it at 3200 K for 4.5 ps, cooled it to 1400 K in 9 ps and then to 100 K, and relaxed it. r²SCAN in VASP at 420 eV (PAW, Γ point, dipole correction) then relaxed it for up to 12 steps, towards 0.12 eV/Å. Atoms tagged 0 stayed where the potentials put them, and those tagged 2 moved as one body. A threshold shift is the vacuum step of a blank, which is the same stack with a layer of HfO₂, less this stack's. The learned potential is poor for open 4f shells, so it melted Y in place of Gd, and only the DFT relaxation tells the two apart. There Gd is trivalent, with its 4f electrons held in the core, so their levels are left out of the gap. Our DFT code has no PAW file of Eu, Gd or Yb with 4f in the core, so VASP calculated these cells. The undoped ones are our DFT code's.", "check_against_measurements": "This method missed its check: for six elements, differences between mean shifts were 0.32 V off, where 0.25 was allowed and predicting no change gives 0.44. That supports a large change's direction, and not its size. The other quantities are unchecked. No measured shift was compared for B. Measured with Gd alone, in other stacks: about −0.35 V from a cap of unknown dose, though +0.11 V without the gate's silicon overlayer (Caraveo-Frescas et al., Applied Physics Letters, 2012).", "limits": "There is no silicon channel, gate metal or fixed charge, and the layer was put at the interface by hand. The potentials have no explicit long-range electrostatics. PET-MAD's energies favour large dipoles more than r²SCAN's do, so it probably exaggerates differences between layers. The slab's free faces can set its gap. The melt's height is fixed by an assumed volume for each oxide, which the added thickness mostly repeats.", "note": "This is one small glass. Its step scatters from glass to glass by 0.6 to 1.2 V, depending on the layer, so only the mean of many is a prediction. A state's shares are of its weight inside VASP's PAW spheres, and another division would give other shares.", "zero_of_the_shifts": "The blank only adds HfO₂ to HfO₂, which should shift nothing, yet its vacuum step lies 0.26 ± 0.05 V from that of the stack with no layer, for an unknown cause. So the zero of these shifts is unsure by about that much, and those from the blank were mostly more negative than the measured ones.", "threshold_shift_of_all_cells_V": {"mean": -0.361, "standard_error": 0.087, "cells": 128, "mean_from_the_stack_with_no_layer": -0.096}, "r2SCAN": {"vacuum_step_hafnia_less_silica_eV": -0.274, "slab_gap_eV": 4.351, "highest_filled_state_shares": {"Si": 0.0, "O": 0.93, "Hf": 0.04, "B": 0.0, "Gd": 0.04}, "lowest_empty_state_shares": {"Si": 0.27, "O": 0.5, "Hf": 0.1, "B": 0.0, "Gd": 0.12}, "threshold_shift_V": -1.643, "largest_force_left_eV_per_angstrom": 0.298, "dopants": {"B": {"effective_coordination_number": 2.91, "oxygen_bond_angstrom": 1.375, "share_of_its_oxygens_on_Si": 0.0, "share_of_its_oxygens_on_Hf": 0.67}, "Gd": {"effective_coordination_number": 4.9, "oxygen_bond_angstrom": 2.265, "share_of_its_oxygens_on_Si": 0.36, "share_of_its_oxygens_on_Hf": 0.52}}, "Si_O_Si_bridges": 44, "oxygens_on_one_Si": 7, "O_O_bonds": 0}, "structure_from_the_learned_potentials": {"cell_angstrom": [10.5, 10.5, 29.0], "elements": "Si Si O O Si O Si O O O O O Si O O O Si O O O O Si O O Si O O O O O Si O O O O O O Si O O Si O O O Si O O O O O O Si O Si O O O Si O Si Si O Si Si Si Si Si O Si O Si O O O O Hf O Hf O O Hf O O Hf Hf Hf O Hf Hf O Hf O O O O O O O O Hf Hf O O O Hf Hf O Hf O O O O O Hf O O Hf Hf O O O Hf O O O O O Hf O O O Hf Hf O O O O Hf Hf Hf O O O O O O B Gd O O O Gd Gd Gd O B Gd O O O O O O Gd", "tags": "11101100101010010100111100111001100011101110011100100000011110100000011022212222111112112111122221212221221222112112221111211121112221221121212111111111111111111111", "positions_angstrom": [[9.314, 7.281, 11.647], [0.73, 4.923, 11.397], [9.533, 7.577, 10.071], [8.092, 8.083, 7.808], [0.23, 2.915, 9.142], [7.944, 6.228, 11.566], [3.524, 4.917, 7.833], [3.116, 3.634, 6.889], [2.531, 10.146, 10.935], [4.098, 6.416, 5.341], [4.314, 1.084, 12.178], [0.769, 2.7, 5.912], [3.007, 0.108, 12.5], [2.774, 8.664, 6.311], [2.64, 6.227, 7.474], [7.742, 2.124, 9.692], [5.498, 5.743, 5.974], [0.389, 4.408, 9.878], [1.29, 6.825, 5.386], [4.812, 10.078, 5.905], [2.835, 7.774, 9.665], [3.181, 6.332, 10.397], [10.341, 6.096, 12.166], [4.847, 9.178, 10.577], [6.309, 0.128, 6.1], [5.06, 5.32, 7.48], [6.304, 7.779, 12.668], [2.1, 5.716, 11.409], [3.466, 5.014, 9.449], [6.863, 2.955, 7.543], [2.055, 2.389, 6.868], [5.403, 1.451, 9.711], [3.442, 9.374, 13.438], [10.346, 6.828, 7.727], [1.585, 2.335, 8.426], [8.13, 5.674, 8.821], [2.004, 1.076, 13.283], [7.339, 3.142, 10.894], [6.29, 2.502, 11.938], [6.619, 6.899, 5.917], [9.971, 2.479, 11.891], [10.402, 1.944, 10.404], [6.319, 7.213, 9.974], [3.594, 10.123, 8.34], [2.75, 7.057, 6.08], [6.508, 4.425, 10.336], [4.357, 6.688, 11.429], [6.813, 10.498, 11.723], [6.418, 1.572, 5.34], [9.166, 7.465, 5.486], [9.667, 1.454, 13.054], [3.431, 10.082, 6.734], [10.021, 4.987, 5.975], [7.791, 7.989, 6.2], [2.642, 0.963, 6.37], [6.151, 4.342, 5.366], [6.517, 0.387, 7.685], [7.056, 6.354, 13.172], [9.262, 8.562, 12.532], [3.386, 9.338, 9.814], [5.685, 1.047, 11.323], [9.66, 3.036, 7.895], [7.145, 5.853, 10.095], [9.029, 7.041, 8.647], [10.364, 6.546, 6.116], [6.956, 3.012, 5.91], [6.589, 1.735, 8.57], [8.534, 3.008, 5.513], [9.867, 3.431, 6.321], [0.192, 4.336, 15.517], [5.472, 7.844, 11.254], [7.341, 9.453, 5.647], [5.993, 7.371, 23.654], [8.385, 9.12, 21.646], [3.185, 0.37, 23.601], [5.518, 3.786, 17.873], [5.664, 2.121, 21.843], [9.802, 0.367, 22.132], [5.992, 0.371, 23.654], [3.136, 9.122, 21.644], [3.312, 5.543, 16.02], [7.025, 3.598, 19.273], [4.273, 3.892, 20.039], [3.031, 2.185, 19.599], [0.283, 7.328, 18.253], [7.136, 9.12, 23.231], [1.341, 9.106, 17.926], [8.306, 2.084, 19.581], [4.551, 7.371, 22.127], [1.64, 5.803, 17.618], [2.782, 9.135, 19.486], [9.457, 3.868, 20.028], [8.741, 9.662, 15.414], [5.664, 5.62, 21.842], [3.135, 2.122, 21.645], [0.743, 0.367, 23.657], [3.135, 5.624, 21.645], [4.243, 2.111, 18.059], [8.433, 3.872, 23.606], [8.058, 5.512, 19.469], [1.888, 5.618, 23.232], [5.992, 3.872, 23.655], [0.413, 9.119, 21.844], [3.999, 9.163, 17.907], [7.138, 5.62, 23.232], [1.888, 2.118, 23.232], [1.77, 3.727, 19.286], [7.137, 2.12, 23.232], [0.743, 3.869, 23.66], [3.183, 3.87, 23.6], [6.574, 9.011, 18.01], [4.274, 7.336, 19.875], [8.385, 2.122, 21.647], [5.5, 7.304, 18.22], [5.207, 4.198, 15.978], [3.185, 7.371, 23.603], [9.8, 7.368, 22.132], [4.552, 3.872, 22.128], [4.261, 0.29, 19.977], [6.612, 5.636, 17.98], [9.451, 5.708, 18.061], [2.81, 5.519, 19.514], [0.413, 5.618, 21.845], [5.191, 0.096, 16.044], [9.453, 2.03, 17.988], [9.583, 7.567, 19.908], [0.412, 2.119, 21.847], [5.424, 0.259, 18.164], [7.053, 7.328, 19.767], [1.757, 0.573, 19.468], [0.744, 7.368, 23.657], [1.889, 9.117, 23.231], [9.8, 3.868, 22.133], [4.073, 5.332, 17.983], [8.434, 7.371, 23.606], [8.434, 0.369, 23.604], [7.001, 0.481, 19.52], [8.059, 9.118, 19.506], [4.552, 0.372, 22.129], [0.289, 0.441, 18.09], [5.663, 9.121, 21.841], [9.571, 0.291, 19.97], [8.385, 5.623, 21.647], [1.758, 7.306, 19.722], [6.492, 1.767, 17.037], [8.711, 3.516, 11.636], [9.259, 8.93, 16.381], [0.159, 3.895, 17.707], [8.29, 6.488, 14.137], [1.154, 1.648, 16.724], [2.191, 6.938, 15.123], [3.549, 8.834, 15.516], [10.444, 6.298, 14.708], [5.183, 3.324, 14.0], [6.089, 5.119, 13.262], [6.094, 1.144, 15.832], [8.184, 10.34, 13.414], [6.48, 1.549, 14.598], [3.022, 3.948, 14.697], [10.006, 7.766, 16.27], [9.269, 9.367, 17.763], [4.663, 7.12, 16.216], [0.634, 3.601, 12.37], [1.3, 2.559, 14.666]]}, "structure_after_r2SCAN": {"cell_angstrom": [10.5, 10.5, 29.0], "elements": "Si Si O O Si O Si O O O O O Si O O O Si O O O O Si O O Si O O O O O Si O O O O O O Si O O Si O O O Si O O O O O O Si O Si O O O Si O Si Si O Si Si Si Si Si O Si O Si O O O O Hf O Hf O O Hf O O Hf Hf Hf O Hf Hf O Hf O O O O O O O O Hf Hf O O O Hf Hf O Hf O O O O O Hf O O Hf Hf O O O Hf O O O O O Hf O O O Hf Hf O O O O Hf Hf Hf O O O O O O B Gd O O O Gd Gd Gd O B Gd O O O O O O Gd", "tags": "11101100101010010100111100111001100011101110011100100000011110100000011022212222111112112111122221212221221222112112221111211121112221221121212111111111111111111111", "positions_angstrom": [[9.212, 7.222, 11.635], [0.679, 4.892, 11.341], [9.507, 7.558, 10.078], [8.092, 8.083, 7.808], [0.222, 2.894, 9.126], [7.856, 6.162, 11.509], [3.524, 4.917, 7.833], [3.116, 3.634, 6.889], [2.438, 10.085, 10.812], [4.098, 6.416, 5.341], [4.234, 0.994, 12.075], [0.769, 2.7, 5.912], [3.009, -0.114, 12.361], [2.774, 8.664, 6.311], [2.64, 6.227, 7.474], [7.742, 2.071, 9.684], [5.498, 5.743, 5.974], [0.351, 4.394, 9.823], [1.29, 6.825, 5.386], [4.812, 10.078, 5.905], [2.791, 7.718, 9.594], [3.128, 6.3, 10.368], [10.233, 6.008, 12.1], [4.791, 9.128, 10.496], [6.309, 0.128, 6.1], [5.06, 5.32, 7.48], [6.236, 7.689, 12.636], [2.021, 5.718, 11.364], [3.43, 4.967, 9.441], [6.863, 2.955, 7.543], [2.055, 2.389, 6.868], [5.35, 1.479, 9.64], [3.594, 9.046, 13.038], [10.346, 6.828, 7.727], [1.585, 2.335, 8.426], [8.13, 5.674, 8.821], [1.995, 0.631, 13.329], [7.298, 3.104, 10.863], [6.251, 2.403, 11.861], [6.619, 6.899, 5.917], [9.936, 2.455, 11.855], [10.364, 1.918, 10.37], [6.22, 7.153, 9.936], [3.594, 10.123, 8.34], [2.75, 7.057, 6.08], [6.47, 4.361, 10.253], [4.285, 6.648, 11.407], [6.737, 10.402, 11.562], [6.418, 1.572, 5.34], [9.166, 7.465, 5.486], [9.7, 1.41, 13.018], [3.431, 10.082, 6.734], [10.021, 4.987, 5.975], [7.791, 7.989, 6.2], [2.642, 0.963, 6.37], [6.151, 4.342, 5.366], [6.517, 0.387, 7.685], [6.912, 6.217, 13.104], [9.137, 8.496, 12.514], [3.338, 9.273, 9.744], [5.618, 0.974, 11.221], [9.66, 3.036, 7.895], [7.078, 5.813, 10.041], [9.029, 7.041, 8.647], [10.364, 6.546, 6.116], [6.956, 3.012, 5.91], [6.589, 1.735, 8.57], [8.534, 3.008, 5.513], [9.867, 3.431, 6.321], [-0.102, 3.868, 15.264], [5.393, 7.811, 11.237], [7.341, 9.453, 5.647], [5.712, 6.98, 23.221], [8.105, 8.729, 21.214], [2.905, -0.021, 23.169], [5.216, 3.431, 17.668], [5.383, 1.73, 21.41], [9.522, -0.024, 21.699], [5.712, -0.02, 23.222], [2.855, 8.73, 21.212], [3.111, 5.254, 15.728], [6.746, 3.259, 18.998], [4.019, 3.49, 19.588], [2.694, 1.797, 19.163], [0.005, 6.982, 17.922], [6.856, 8.729, 22.799], [1.085, 8.768, 17.601], [7.964, 1.689, 19.157], [4.27, 6.98, 21.695], [1.383, 5.479, 17.222], [2.537, 8.759, 19.102], [9.184, 3.477, 19.574], [8.626, 9.483, 15.248], [5.383, 5.229, 21.409], [2.854, 1.731, 21.212], [0.463, -0.024, 23.225], [2.854, 5.233, 21.212], [3.96, 1.716, 17.675], [8.153, 3.48, 23.173], [7.81, 5.168, 19.078], [1.608, 5.227, 22.8], [5.712, 3.481, 23.223], [0.133, 8.728, 21.412], [3.756, 8.805, 17.512], [6.857, 5.229, 22.8], [1.608, 1.727, 22.799], [1.519, 3.417, 18.982], [6.857, 1.728, 22.8], [0.462, 3.478, 23.227], [2.903, 3.479, 23.168], [6.316, 8.645, 17.631], [3.99, 6.997, 19.489], [8.104, 1.73, 21.215], [5.257, 6.925, 17.859], [4.935, 3.855, 15.758], [2.904, 6.98, 23.171], [9.52, 6.977, 21.7], [4.271, 3.48, 21.695], [3.979, -0.089, 19.566], [6.358, 5.247, 17.639], [9.183, 5.401, 17.648], [2.527, 5.19, 19.14], [0.132, 5.227, 21.413], [5.033, -0.143, 15.716], [9.136, 1.568, 17.591], [9.278, 7.131, 19.549], [0.132, 1.728, 21.414], [5.162, -0.113, 17.829], [6.757, 6.952, 19.384], [1.475, 0.159, 19.225], [0.464, 6.977, 23.224], [1.609, 8.726, 22.798], [9.52, 3.477, 21.7], [3.842, 5.078, 17.665], [8.153, 6.98, 23.174], [8.153, -0.022, 23.172], [6.717, 0.069, 19.186], [7.755, 8.72, 19.139], [4.272, -0.019, 21.696], [0.021, 0.047, 17.862], [5.382, 8.73, 21.409], [9.289, -0.07, 19.587], [8.104, 5.231, 21.214], [1.471, 6.945, 19.356], [6.295, 1.477, 16.86], [8.655, 3.468, 11.638], [9.098, 8.616, 16.11], [-0.155, 3.478, 17.461], [8.15, 6.265, 14.06], [1.044, 1.388, 16.725], [2.04, 6.654, 14.797], [3.396, 8.507, 15.146], [10.299, 5.88, 14.548], [4.977, 3.113, 13.768], [5.924, 4.99, 13.112], [5.953, 0.904, 15.608], [8.081, 10.334, 13.318], [6.415, 1.354, 14.413], [2.788, 3.699, 14.43], [9.881, 7.504, 15.928], [9.046, 8.9, 17.517], [4.507, 6.776, 15.848], [0.614, 3.558, 12.292], [1.162, 2.185, 14.592]]}, "run_times": ["melt and quench of 2 cells with the learned potential PET-MAD, 64 runs (164 atoms): 2,567 to 9,556 s each on 4 vCPUs (AMD EPYC, Intel Xeon).", "r²SCAN relaxation in VASP, 128 runs (164 atoms): 756 to 5,720 s each on 16 vCPUs (AMD EPYC, Intel Xeon).", "HSE06 single point in VASP, 4 runs (164 atoms): 1,456 to 2,248 s each on 16 vCPUs (AMD EPYC, Intel Xeon)."]}